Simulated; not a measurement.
{"formula": "Zr2CoB6", "space_group": "Pbam", "property": "relaxed structure and formation energy", "method": {"name": "r²SCAN", "program": "dft", "known_error": "On magnetic metals in our tests, it missed measured formation enthalpies by 0.08 eV per atom and volumes by 2% on average. Its competing phases and elements may have used any of our builds. Put on one zero, their energies agreed within 0.13 meV per atom in nine of ten, but about one magnetic run in fifty ended in another state."}, "notes": ["A learned potential took the relaxation's first steps, and DFT finished it. No distortion of lower symmetry was looked for, except any that an order of spins or orbitals brings, so the crystal may be unstable against one.", "The hull is built from a list of measured and predicted phases of these elements, in the same method. Most of those were relaxed by a learned potential and then loosely by DFT, which in a few left the potential's cell as it was.", "In our tests the cohesive energies of 22 transition metals missed by 0.4 eV per atom on average, and a compound carries its elements' errors in proportion.", "The states at the Fermi level are averaged over about 0.1 eV.", "A label such as Zr1 counts that element's sites, in the structure's order.", "The formation energy is relative to ω-Zr (lower in r²SCAN than its usual form), ferromagnetic fcc Co (lower in r²SCAN than its usual form) and α-rhombohedral B.", "Our list of phases has no other structure of this formula, so none was compared.", "r²SCAN puts the magnetic metals Cr, Fe and Co too low in energy beside many of their compounds, so one that has been made can seem unstable, most of all where that element is among its competing phases. In our tests, the formation energies of CoSb, Co₂P, Zr₂Co, HfCo₂, FeGe, FeSi and Cr₃Si lay about 0.1 to 0.2 eV per atom above measured ones, but those of Pt's alloys with Cr or Fe (CrPt₃, FePt, FePt₃ and Fe₃Pt) lay about as far below.", "r²SCAN can give a metal moments that are too large, or that the real one lacks, and can choose the wrong order."], "values": {"formation_energy_eV_per_atom": -0.762, "energy_above_hull_meV_per_atom": 20, "cohesive_energy_eV_per_atom": 6.68, "band_gap_eV": 0.0, "states_at_fermi_level_per_eV_per_atom": 0.16, "unenhanced_sommerfeld_coefficient_mJ_per_K2_per_mol_of_atoms": 0.37, "density_g_per_cm3": 6.05, "volume_Å3_per_atom": 9.35, "magnetic_order": "antiferromagnetic", "kind_of_order_is_decided_in_this_method": true, "net_moment_μB_per_formula_unit": 0.0, "dimensions_of_bonding": 3, "is_polar": false, "nearest_neighbours_Å": {"B–B": 1.69, "Co–B": 2.24, "Zr–B": 2.46}, "neighbours": {"Zr1": "12 B at 2.46 to 2.50 Å, 2 Co at 2.73 and 2.75 Å and 6 Zr at 3.09 to 3.42 Å", "Zr2": "14 B at 2.60 to 2.66 Å, 3 Co (1 at 2.99, 1 at 3.01 and 1 at 3.07 Å) and 6 Zr at 3.34 to 3.64 Å", "Co": "10 B (4 at 2.24, 2 at 2.27 and 4 at 2.28 Å) and 5 Zr at 2.73 to 3.07 Å", "B1, B2, B4 and B5": "3 B at 1.69 to 1.82 Å, 2 Co at 2.24 to 2.28 Å and 4 Zr at 2.46 to 2.64 Å", "B3": "3 B (1 at 1.75, 1 at 1.78 and 1 at 1.97 Å) and 6 Zr (2 at 2.49, 2 at 2.50 and 2 at 2.66 Å)", "B6": "3 B (1 at 1.75, 1 at 1.78 and 1 at 1.82 Å), 2 Co at 2.24 Å and 4 Zr (2 at 2.48 and 2 at 2.60 Å)"}, "shortest_distances_of_other_pairs_Å": {"Co–Co": 3.39}, "lowest_mixture_of_other_formulas": [{"formula": "ZrCoB4", "space_group": "Pbam", "share_of_atoms": 0.667, "formation_energy_eV_per_atom": -0.641, "structure_is_from": "OQMD"}, {"formula": "ZrB2", "space_group": "P6/mmm", "share_of_atoms": 0.333, "formation_energy_eV_per_atom": -1.063, "structure_is_from": "the Materials Project"}], "energy_above_that_mixture_meV_per_atom": 20}, "structure": {"cell": {"a": 8.871, "b": 11.189, "c": 3.39}, "sites": [["Zr", "4g", 0.0564, 0.1306, 0], ["Zr", "4g", 0.1746, 0.4145, 0], ["Co", "4g", 0.143, 0.6809, 0], ["B", "4h", 0.0176, 0.2896, 0.5], ["B", "4h", 0.0522, 0.5647, 0.5], ["B", "4h", 0.1053, 0.9718, 0.5], ["B", "4h", 0.1335, 0.8174, 0.5], ["B", "4h", 0.2038, 0.2386, 0.5], ["B", "4h", 0.249, 0.5806, 0.5]], "relaxed_in": "r²SCAN", "before_relaxation": {"source": "a calculated one from the Open Quantum Materials Database", "space_group": "Pbam", "cell": {"a": 8.904, "b": 11.213, "c": 3.365}, "sites": [["Zr", "4g", 0.0555, 0.1302, 0], ["Zr", "4g", 0.1746, 0.4134, 0], ["Co", "4g", 0.143, 0.6803, 0], ["B", "4h", 0.0175, 0.2897, 0.5], ["B", "4h", 0.0521, 0.5649, 0.5], ["B", "4h", 0.1057, 0.9718, 0.5], ["B", "4h", 0.1343, 0.8171, 0.5], ["B", "4h", 0.2036, 0.2383, 0.5], ["B", "4h", 0.2485, 0.5804, 0.5]]}}, "run_times": {"relaxation_and_ground_state": ["The learned potential PET-OMat, first guess at the structure, which DFT may not use (36 atoms): 12 s on 4 vCPUs (AMD EPYC).", "r²SCAN single point (36 atoms, 32 k-points, spin-polarised): 52 s on 4 vCPUs (Intel Xeon).", "r²SCAN single point, 21 runs: from 12 s (36 atoms, 96 k-points, light settings) to 2.5 min (36 atoms, 288 k-points, spin-polarised) on 16 vCPUs (Intel Xeon), summing to 24 min.", "r²SCAN relaxation, 6 runs (spin-polarised): from 62 s (36 atoms, 144 k-points, 4 steps) to 2.7 min (36 atoms, 144 k-points, 5 steps) on 16 vCPUs (Intel Xeon), summing to 11 min.", "r²SCAN single point with band energies (36 atoms, 288 k-points, bands at 156 k-points, spin-polarised): 3.7 min on 16 vCPUs (Intel Xeon).", "Together these used 10 vCPU-hours."]}}